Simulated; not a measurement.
{"formula": "CaCuAs", "space_group": "P6_3/mmc", "property": "point defect", "of": {"defect": "Mg on Cu's site"}, "method": {"name": "r²SCAN supercell at one k-point, searched from several starting structures in PBEsol, corrected for its size, and set against HSE06's band edges", "program": "VASP 6.6.1, with our DFT code for the band edges and the permittivity, and pydefect 0.10.1 for the correction"}, "notes": ["Charges from +1 to −1 were calculated, in a supercell of 48 atoms whose images lie 10.7 Å apart. There, at one mean-value k-point, away from Γ, VASP relaxed ten defect structures with PBEsol, and then, with r²SCAN, the best at each charge that the defect held. A relaxation stops, often at its first step in the second functional, once it is predicted to gain under 4 meV more in the first or 8 meV in the second, and that gain is counted. One that runs out of steps may have up to 50 meV left. The size correction (after Kumagai and Oba) uses a static permittivity of 20 to 22 by axis.", "Only the nearest neighbours are listed, so longer bonds may be left out."], "caution": "Some of these results are doubtful; see the notes after them.", "values": {"host_band_gap_eV": 0.52, "stable_charges": [1, 0], "transition_levels": [{"charges": "+1/0", "above_valence_band_eV": 0.49, "below_conduction_band_eV": 0.02, "kind": "shallow donor"}], "formation_energy_with_fermi_level_at_valence_band_top_eV": {"+1": 1.27, "0": 1.77}, "formation_energy_with_fermi_level_in_mid_gap_eV": 1.53, "growth_for_these_energies": {"favours_the_defect": "most", "chemical_potentials_from_elements_at_0_K_eV": {"Mg": -0.66, "Cu": 0.0}, "in_equilibrium_with": ["elemental Cu", "solid Ca₂MgAs₂ from OQMD"]}}, "structure": {"cell": {"a": 4.158, "c": 7.945}, "sites": [["Ca", "2a", 0, 0, 0], ["Cu", "2c", "1/3", "2/3", 0.25], ["As", "2d", "1/3", "2/3", 0.75]], "relaxed_in": "r²SCAN", "starting_structure": "a calculated one from the Materials Project"}, "ground_state": {"method": "r²SCAN", "program": "our DFT code", "energy_above_hull_meV_per_atom": 0, "magnetic_order": "none"}, "notes_on_the_results": {"notes": ["Aligned by the mean electrostatic potential, HSE06's valence-band top lies 0.27 eV below r²SCAN's, and its conduction-band bottom 0.12 eV above r²SCAN's, whose gap is 0.13 eV with the supercell's settings. Unless it is said below, a deep level stays put while those edges move, so its depth changes by that edge's shift.", "The level (+1/0) is shallow: no deeper state of its electron was found by a search that began in PBEsol, and a hydrogen-like model with a calculated band mass of 0.73 free-electron masses binds it by roughly 0.023 eV.", "At a charge of +1, it has 3 As at 2.47 Å, where Cu had 3 As at 2.40 Å.", "At a charge of −1 the extra electrons spread widely from each of the search's usual starting structures that settled in PBEsol, whose conduction band lies too low. So four distorted starting structures were relaxed again at a k-point where that band lies 0.09 eV higher. None gave a settled structure with those electrons localised in the gap. A DX centre isn't ruled out.", "The remaining notes are on the crystal's structure and ground state.", "In r²SCAN, a gap as narrow as this crystal's is often half the real one, or less."], "on_the_method": {"known_error": "Twenty donors' levels were 0.15 eV from measured ones on average, but the seven deeper than 0.1 eV were 0.4 off and the worst 1.4; formation energies were 0.5 eV off for Schottky and Frenkel pairs, nearly all in halides, and a like calculation of neutral oxygen vacancies was 0.8 eV off."}}, "run_times": {"this_property": ["Our DFT code, r²SCAN single point (6 atoms, 108 k-points): 4 s on 4 vCPUs (AMD EPYC).", "Our DFT code, HSE06 single point with band energies (6 atoms, 196 k-points, bands at 2 k-points): 40 s on 16 vCPUs (AMD EPYC).", "Our DFT code, r²SCAN single point with band energies (6 atoms, 196 k-points, bands at 4 k-points): 6 s on 4 vCPUs (AMD EPYC).", "Our DFT code, r²SCAN DFPT Γ-point phonons, permittivity and Born charges with their ground state (6 atoms, 256 k-points, further k-points of its own for the field's response): 41 s on 16 vCPUs (AMD EPYC).", "pydefect, finite-size charge corrections, 9 runs: 2 to 3 s each on 4 vCPUs, summing to 22 s.", "Its runs, timed or not, include those on the perfect crystal, and any on an element, but not those behind its hull of competing phases."]}}